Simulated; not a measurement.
{"formula": "CaMgSi2O6", "space_group": "C2/c", "property": "spin–orbit splittings at the band edges", "method": {"name": "r²SCAN with spin–orbit coupling", "program": "dft", "known_error": "In our tests on 11 semiconductors with no atom heavier than tellurium, r²SCAN's split-off energies were typically 5% under the measured ones (in Carrier and Wei, arXiv:cond-mat/0403409), while its gaps are usually too narrow, and its spin splittings have had only one test against measurement (Sakano et al., arXiv:1205.3005)."}, "notes": ["The bands, and so the gap, were made self-consistent with spin–orbit coupling, with no atom moved.", "The crystal has an inversion, which with time reversal keeps every level twofold, so no band's spins are split.", "The remaining notes are on the crystal's structure and ground state.", "A crystal with this formula and space group has been made, but this one began from another, predicted structure, and needn't have the same arrangement of atoms.", "The gap in r²SCAN is typically 20 to 30% too narrow, by our tests."], "caution": "The crystal's structure or ground state is in some doubt; see the notes after the results.", "structure": {"cell": {"a": 10.012, "b": 9.7, "c": 5.506, "beta": 110.85}, "sites": [["Ca", "4e", 0, 0.107, 0.25], ["Mg", "4e", 0, 0.7601, 0.25], ["Si", "8f", 0.1996, 0.417, 0.1986], ["O", "8f", 0.1142, 0.2751, 0.1115], ["O", "8f", 0.1272, 0.096, 0.6861], ["O", "8f", 0.1547, 0.4883, 0.4313]], "relaxed_in": "r²SCAN", "starting_structure": "a calculated one from the Open Quantum Materials Database"}, "values": {"r²SCAN_gap_without_the_coupling_eV": 5.37, "r²SCAN_gap_with_the_coupling_eV": 5.37, "valence_top_at": "Γ", "conduction_bottom_at": "Γ", "valence_spin_splitting_meV": 0, "valence_spin_splitting_coefficient_α_eV_Å": 0, "conduction_spin_splitting_meV": 0, "conduction_spin_splitting_coefficient_α_eV_Å": 0}, "ground_state": {"method": "r²SCAN", "program": "dft", "energy_above_hull_meV_per_atom": 80, "magnetic_order": "none"}, "notes_on_the_results": {"notes": ["Without the coupling, neither edge is a threefold level that lies clear of the other bands, so no split-off energy is given.", "The remaining notes are on the crystal's structure and ground state.", "The crystal's relaxation moved far from the starting structure.", "The crystal lies 80 meV per atom above another structure of this formula, a measured one (COD 1000007) in space group C2/c too but with its atoms arranged differently."]}, "run_times": {"this_property": ["r²SCAN+SOC single point with band energies (20 atoms, 36 k-points, with a search for the band edges over many further k-points): 11 s on 16 vCPUs (AMD EPYC)."]}}